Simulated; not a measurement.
{"formula": "K2PbZr3O8", "space_group": "R3m", "property": "relaxed structure and formation energy", "method": {"name": "r²SCAN", "program": "our DFT code", "known_error": "On oxides and halides in our tests, it missed measured formation enthalpies by 0.07 eV per atom and volumes by 1% on average. Its competing phases and elements may have used any of our builds. Put on one zero, their energies agreed within 0.13 meV per atom in nine of ten, but about one magnetic run in fifty ended in another state."}, "notes": ["A learned potential took the relaxation's first steps, and DFT finished it. No distortion of lower symmetry was looked for, except any that an order of spins or orbitals brings, so the crystal may be unstable against one.", "The values with spin–orbit coupling rest on a further run, with no atom moved. All the others leave it out. In our tests on six compounds, our DFT code and VASP differed by 0.01 eV per atom on average in the coupling's effect on the formation energy.", "The hull is built from a list of measured and predicted phases of these elements, in the same method. Most of those were relaxed by a learned potential and then loosely by DFT, which in a few left the potential's cell as it was.", "In our tests the cohesive energies of 22 transition metals missed by 0.4 eV per atom on average, and a compound carries its elements' errors in proportion.", "Without spin–orbit coupling, which lowers free atoms of Tl, Pb, Bi and Po, the cohesive energy is too high.", "A label such as K1 counts that element's sites, in the structure's order.", "The formation energy is relative to bcc K, fcc Pb, ω-Zr (lower in r²SCAN than its usual form) and O₂ molecules.", "Our list of phases has no other structure of this formula, so none was compared.", "The gap in r²SCAN is typically 20 to 30% too narrow, by our tests.", "With spin–orbit coupling a gap in r²SCAN is usually too narrow, so it needn't be nearer the real one than the gap without."], "values": {"formation_energy_eV_per_atom": -2.903, "energy_above_hull_meV_per_atom": 69, "cohesive_energy_eV_per_atom": 6.07, "band_gap_eV": 3.95, "gap_is_direct": false, "least_direct_gap_eV": 4.17, "density_g_per_cm3": 4.83, "volume_Å3_per_atom": 16.89, "magnetic_order": "none", "formation_energy_with_spin_orbit_eV_per_atom": -2.886, "band_gap_with_spin_orbit_eV": 3.84, "least_direct_gap_with_spin_orbit_eV": 3.97, "dimensions_of_bonding": 3, "is_polar": true, "nearest_neighbours_Å": {"Zr–O": 2.04, "Pb–O": 2.24, "K–O": 2.57}, "neighbours": {"K1": "6 O (3 at 2.72 and 3 at 2.75 Å)", "K2": "4 O (3 at 2.57 and 1 at 2.79 Å) [KO₄, with angles of 90 and 125°]", "Pb": "3 O at 2.24 Å [PbO₃ trigonal pyramid]", "Zr": "6 O at 2.04 to 2.18 Å [ZrO₆ octahedron, angles 79 to 103°]", "O1": "3 Zr at 2.18 Å and 1 K at 2.79 Å", "O2": "3 Zr at 2.14 Å", "O3": "2 Zr at 2.04 Å (103° apart) and 2 K at 2.57 and 2.72 Å", "O4": "2 Zr at 2.17 Å, 1 Pb at 2.24 Å and 1 K at 2.75 Å"}, "shortest_distances_of_other_pairs_Å": {"Zr–Zr": 3.2, "K–Zr": 3.68, "K–K": 3.82, "Pb–Zr": 3.91, "K–Pb": 3.91}, "lowest_mixture_of_other_formulas": [{"formula": "K4Zr5O12", "space_group": "P-3m1", "share_of_atoms": 0.75, "formation_energy_eV_per_atom": -3.19, "structure_is_from": "the Materials Project"}, {"formula": "PbO", "space_group": "P4/nmm", "share_of_atoms": 0.143, "formation_energy_eV_per_atom": -1.248, "structure_is_from": "the Materials Project"}, {"formula": "ZrO2", "space_group": "P2_1/c", "share_of_atoms": 0.107, "formation_energy_eV_per_atom": -3.742, "structure_is_from": "the Materials Project"}], "energy_above_that_mixture_meV_per_atom": 69}, "structure": {"cell": {"a": 6.504, "c": 19.363}, "sites": [["K", "3a", 0, 0, 0], ["K", "3a", 0, 0, 0.3682], ["Pb", "3a", 0, 0, 0.6096], ["Zr", "9b", 0.1693, 0.8307, 0.8309], ["O", "3a", 0, 0, 0.2239], ["O", "3a", 0, 0, 0.7814], ["O", "9b", 0.147, 0.853, 0.1111], ["O", "9b", 0.1775, 0.8225, 0.5573]], "relaxed_in": "r²SCAN", "before_relaxation": {"source": "a calculated one from the Alexandria database", "space_group": "R3m", "cell": {"a": 6.587, "c": 19.554}, "sites": [["K", "3a", 0, 0, 0], ["K", "3a", 0, 0, 0.3692], ["Pb", "3a", 0, 0, 0.6091], ["Zr", "9b", 0.1694, 0.8306, 0.8311], ["O", "3a", 0, 0, 0.2243], ["O", "3a", 0, 0, 0.7808], ["O", "9b", 0.147, 0.853, 0.111], ["O", "9b", 0.1782, 0.8218, 0.5576]]}}, "notes_on_the_results": {"notes": ["Through its 3 O, Pb shares corners with 6 Zr. Through its 6 O, Zr shares edges with 4 Zr, and corners with 2 Pb. That count leaves out K.", "No moments survive from a start with parallel spins.", "The band gap is indirect, from a point near k = (0, 0.17, 1.48) to Γ. The least direct gap lies at the zone-boundary point k = (0, 0, 1.5). Here k is in the reciprocal axes of the conventional cell."]}, "run_times": {"relaxation_and_ground_state": ["The learned potential PET-MAD, first guess at the structure, which DFT may not use (14 atoms): 17 s on 4 vCPUs (AMD EPYC).", "Our DFT code, r²SCAN single point, 3 runs (14 atoms): from 7 s (25 k-points) to 22 s (196 k-points) on 4 vCPUs (Intel Xeon), summing to 51 s.", "Our DFT code, r²SCAN relaxation (14 atoms, 50 k-points, 6 steps): 17 s on 4 vCPUs (Intel Xeon).", "Our DFT code, r²SCAN single point with band energies, 2 runs (14 atoms, 50 k-points): 19 s (bands at 25 k-points) and 20 s (bands at 48 k-points) on 4 vCPUs (Intel Xeon).", "Our DFT code, r²SCAN+SOC single point with band energies, 2 runs (14 atoms, 25 k-points): 8 s (bands at 10 k-points) and 14 s (with a search for the band edges over many further k-points) on 16 vCPUs (Intel Xeon).", "Together these used 14 vCPU-minutes."]}}